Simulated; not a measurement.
{"series": "Guests put into the same voids of amorphous W₄N, in which only the guest changes", "guest": "Cu", "host": "amorphous W₄N", "what": "One extra Cu atom, put in turn into each cell's roomiest void and the roomiest that lies 4.5 Å or more from that, and the lowest way that was found out of the place in which it comes to rest. That can be the site of a host atom, which it has pushed away. These are single hops, often uphill or with neighbours moving too, and not a path across the film.", "method": "Plane-wave PAW DFT in our DFT code, in neutral cells at the host's own lattice, with a Gaussian smearing of 0.1 eV and no vibrational terms. r²SCAN relaxed the atoms to about 0.025 eV/Å, and ran climbing-image elastic bands to 0.06, at the one k-point (¼, ¼, ¼) and without the program's default test that a top has only one unstable direction. Its energies are single points with a search for lower electronic states, on a shifted 2×2×2 mesh, with a smooth cutoff centred on 510 eV, and are extrapolated to no smearing. PBEsol and RPBE have the same structures, scaled to the host's volume in that functional, with no relaxation or search of their own, so a very low barrier can come out negative. They start from r²SCAN's state, or for a foreign guest from V to Ni afresh, with a moment on it.", "search": "The learned potential PET-MAD-S 1.6 let the guest fall, up to six times, to any lower state that it found within 2 Å or behind a barrier under 0.3 eV. It then pulled it in up to 16 directions until it rested in a well 2 Å or more away, and relaxed up to six of those paths. r²SCAN ran up to four of the lowest. From r²SCAN's start, the learned potential PET-MAD then made bands to up to 32 points around the guest, and r²SCAN ran up to three of the lowest. Where r²SCAN met a lower start, both searches proposed again from there, for up to six rounds in all. r²SCAN's lowest band from the last start that moves the guest 1.8 Å or more is given, with any that ends in a well preferred.", "definitions": "The solution energy is the cell's with the guest, less the host's and that of an atom of the guest's element. Where the host relaxed to a lower state once the guest was taken out, that state is the reference (host_settled_by_eV). The barrier is the path's top over its start, and the top over the element is the sum of those two. Any settling of the glass along the path counts in its top and end. Where the guest's resting place includes the chief moves of a still lower state, which the same cell reached once a guest was taken out in another run, that one is the reference (host_settled_in_another_run_by_eV). An element's reference is its crystal, relaxed in each functional: face-centred cubic Cu. A rate is (kT/h) exp(−barrier/kT), with that prefactor assumed, for a guest that is already at the start. It ignores the hop back, and so is no rate of diffusion. Neighbours lie within 0.45 Å of the sum of the two covalent radii. Charges and volumes are Bader's, and are null where the program warned of unstable basins at or beside the guest, and for Be, whose charges proved erratic. Moments are Hirshfeld's, and in a host that is otherwise no magnet a small one on the cell alone may be an artefact. atoms_near lists those within 3.6 Å of the guest, by their x, y and z from it in Å. band is at the one k-point, and gives each image's distance of the guest from its start in Å, and its energy in eV. Of the other bands, an unfinished one was usually stopped as too high, so its top is no saddle, and one to no well ends under 0.05 eV below its top. band's_warnings are the program's own codes. estimated_change_at_a_relaxed_volume_eV comes from the pressures and the bulk modulus, and isn't included in any value.", "lab_check": "This missed its check. It rests on three loose measurements of Cu's activation energy, with a mark of 25% on average. The last probably includes the energy of solution, and our mean top over the element is 58% under it. We found no value that we could use for amorphous Ta–N, Ta–Si–N, Ti–Si–N, W–N or a carbide. In 32 scored cases in metallic glasses the same barrier was on average 53% off, and too low in all. So these single hops' barriers and rates shouldn't be taken for those of long-range diffusion. No solution energy was checked.", "known_errors": "Sites differ, so in nitrides and carbides a case's mean solution energy has a standard error of about 0.24 eV (34% of its typical size), and its mean barrier one of 0.23 eV (18%). In other hosts those are 0.16 eV (26%) and 0.18 eV (16%). A missed path leaves a barrier too high, and a missed site leaves a solution energy too high and usually its barrier too low. A settling of the glass that no run exposed counts as binding, and leaves a solution energy too low. The later rounds of the search lowered the first round's top by over 0.1 eV in 161 of 791 voids. In 5% of hops the motion across the top is chiefly the host's, so the barrier of the guest's own step may differ. In 15 cases, a search twice as hard from another seed moved 90 solution energies by a mean of 0.24 eV (31% of their mean size): 22 down and 14 up by over 0.1 eV, and at worst by 2.0. It moved 88 barriers by a mean of 0.29 eV (22% of their mean size): 22 down and 24 up by over 0.1 eV, and at worst by 2.5. It moved those 15 cases' mean barriers by a mean of 0.16 eV (12% of their mean size). Going from the one k-point to the mesh moved 1309 barriers of voids and vacancies by a mean of 0.05 eV (5% of their mean size), and a 3×3×3 mesh then moved 16 voids' barriers by a mean of 0.02 eV (1% of their mean size). VASP's r²SCAN, on the same structures, differed from 23 barriers by a mean of 0.005 eV (0.5% of their mean size). The test of a top's order left 13 voids' barriers unchanged, 12 of them in metallic glasses. Three more, in trial cells of nitrides, gave no comparison, as the repeat found a lower start. No larger cell was tried.", "the_host": {"cells": "3 periodic cells with no surface, chosen from four or five for a low energy and no strong Bragg peak, though so small a cell can be partly ordered or demixed. Learned potentials quenched them from the melt (NEP89, under 1 GPa, at about 200 and 600 K/ps; PET-MAD-S 1.6 at about 1000 K/ps), with springs to keep hot anions from pairing. The learned PET-MAD-S 1.6 annealed each briefly and kept whichever of 550 or more local disturbances, swaps of unlike atoms among them, lowered it, and r²SCAN relaxed it to about zero stress. Such a glass can still settle further, and a deposited film can be more porous, less pure or crystalline.", "atoms_in_a_cell": {"N": 20, "W": 80}, "in_r²SCAN_without_spin": {"density_g_cm3": 17.42, "one_cell's_rough_bulk_modulus_GPa": 300, "states_at_the_Fermi_level_per_eV_and_atom": 0.53, "mean_Bader_charges_e": {"N": -1.56, "W": 0.39}}}, "over_the_voids": {"solution_energy_eV": {"count": 6, "r²SCAN's_range": [2.06], "r²SCAN's_standard_error": 0.3, "methods'_agreement_beyond_0.05_eV": {"on_each_member's_sign": {"agree": 6, "disagree": 0}, "on_each_pair's_order": {"agree": 15, "disagree": 0}}}, "barrier_eV": {"count": 6, "r²SCAN's_range": [0.41], "r²SCAN's_standard_error": 0.34, "methods'_agreement_beyond_0.05_eV": {"on_each_member's_sign": {"agree": 6, "disagree": 0}, "on_each_pair's_order": {"agree": 15, "disagree": 0}}}, "top_over_the_element_eV": {"count": 6, "r²SCAN's_range": [3.63], "r²SCAN's_standard_error": 0.27, "methods'_agreement_beyond_0.05_eV": {"on_each_member's_sign": {"agree": 6, "disagree": 0}, "on_each_pair's_order": {"agree": 14, "disagree": 1}}}}, "voids": [{"cell": 1, "solution_energy_eV": {"RPBE": 1.6}, "barrier_eV": {"PBEsol": 1.37, "RPBE": 1.31}, "top_over_the_element_eV": {"PBEsol": 2.9, "RPBE": 2.91}, "end_over_start_eV": {"PBEsol": 0.7, "RPBE": 0.73}, "log10_of_the_hop's_rate_per_s": {"100 °C": {"r²SCAN": -8.1, "PBEsol": -5.6, "RPBE": -4.8, "spread": 3.3}, "400 °C": {"r²SCAN": 1.5, "PBEsol": 2.9, "RPBE": 3.3, "spread": 1.8}}, "in_r²SCAN": {"start's_distance_from_the_void_Å": 0.7, "at_the_start": {"neighbours": {"N": {"count": 1, "shortest_Å": 1.91, "mean_Å": 1.91}, "W": {"count": 10, "shortest_Å": 2.41, "mean_Å": 2.68}}, "charge_e": -0.29, "volume_Å³": 10.8, "moment_μB": 0.0}, "host_atoms_displaced_over_1_Å_at_the_start": {}, "rise_in_the_cell's_pressure_on_insertion_GPa": 2.45, "estimated_change_at_a_relaxed_volume_eV": {"solution_energy": -0.1, "barrier": -0.01}, "at_the_top": {"neighbours": {"N": {"count": 1, "shortest_Å": 1.91, "mean_Å": 1.91}, "W": {"count": 9, "shortest_Å": 2.4, "mean_Å": 2.69}}, "charge_e": -0.24, "volume_Å³": 11.1, "moment_μB": 0.0}, "moving_most_across_the_top": "the guest", "at_the_end": {"neighbours": {"N": {"count": 1, "shortest_Å": 1.95, "mean_Å": 1.95}, "W": {"count": 9, "shortest_Å": 2.39, "mean_Å": 2.65}}, "charge_e": -0.48, "volume_Å³": 11.3, "moment_μB": 0.0}, "jump_Å": 2.19, "neighbours_left_behind": 5, "other_atoms_that_moved_over_1_Å": ["W 1.2", "N 1.0"], "band": [[0.0, 0.0], [0.2, 0.18], [0.7, 0.76], [1.4, 1.43], [2.1, 1.07], [2.2, 1.06], [2.2, 0.73]], "other_bands'_tops_eV": ["1.43", "1.51", "3.21 (unfinished)"], "moved_with_spin": false, "rise_in_the_cell's_pressure_from_start_to_top_GPa": 0.16}}, {"cell": 1, "solution_energy_eV": {"r²SCAN": 2.06, "PBEsol": 1.94, "RPBE": 2.06}, "barrier_eV": {"r²SCAN": 0.41, "PBEsol": 0.51}, "top_over_the_element_eV": {"r²SCAN": 2.47, "PBEsol": 2.44, "RPBE": 2.3}, "end_over_start_eV": {"r²SCAN": -0.99, "PBEsol": -0.9, "RPBE": -1.04}, "log10_of_the_hop's_rate_per_s": {"100 °C": {"r²SCAN": 7.4, "PBEsol": 6.1, "RPBE": 9.6, "spread": 3.5}, "400 °C": {"r²SCAN": 10.1, "PBEsol": 9.4, "RPBE": 11.3, "spread": 1.9}}, "in_r²SCAN": {"start's_distance_from_the_void_Å": 0.9, "at_the_start": {"neighbours": {"N": {"count": 2, "shortest_Å": 1.99, "mean_Å": 2.01}, "W": {"count": 10, "shortest_Å": 2.38, "mean_Å": 2.8}}, "charge_e": -0.06, "volume_Å³": 11.2, "moment_μB": 0.0}, "host_atoms_displaced_over_1_Å_at_the_start": {}, "rise_in_the_cell's_pressure_on_insertion_GPa": 2.43, "estimated_change_at_a_relaxed_volume_eV": {"solution_energy": -0.1, "barrier": -0.06}, "at_the_top": {"neighbours": {"N": {"count": 2, "shortest_Å": 2.22, "mean_Å": 2.23}, "W": {"count": 8, "shortest_Å": 2.38, "mean_Å": 2.76}}, "charge_e": -0.15, "volume_Å³": 12.0, "moment_μB": 0.0}, "moving_most_across_the_top": "the guest", "at_the_end": {"neighbours": {"N": {"count": 2, "shortest_Å": 2.25, "mean_Å": 2.28}, "W": {"count": 11, "shortest_Å": 2.45, "mean_Å": 2.85}}, "charge_e": -0.15, "volume_Å³": 11.5, "moment_μB": 0.0}, "jump_Å": 2.22, "neighbours_left_behind": 6, "other_atoms_that_moved_over_1_Å": ["W 1.3"], "band": [[0.0, 0.0], [0.0, 0.16], [0.1, 0.14], [0.1, 0.16], [0.5, 0.3], [0.9, 0.5], [1.3, 0.28], [1.6, -0.08], [2.0, -0.72], [2.2, -0.86]], "other_bands'_tops_eV": ["0.50", "1.49 (unfinished)", "1.56 (unfinished)", "1.58 (unfinished)"], "moved_with_spin": false, "rise_in_the_cell's_pressure_from_start_to_top_GPa": 0.75}}, {"cell": 2, "solution_energy_eV": {"r²SCAN": 1.9, "PBEsol": 1.88, "RPBE": 1.92}, "end_over_start_eV": {"PBEsol": 0.52, "RPBE": 0.63}, "log10_of_the_hop's_rate_per_s": {"100 °C": {"r²SCAN": -5.8, "PBEsol": -4.9, "RPBE": -3.9, "spread": 1.9}, "400 °C": {"r²SCAN": 2.8, "PBEsol": 3.3, "RPBE": 3.8, "spread": 1.0}}, "in_r²SCAN": {"start's_distance_from_the_void_Å": 0.7, "at_the_start": {"neighbours": {"N": {"count": 1, "shortest_Å": 2.46, "mean_Å": 2.46}, "W": {"count": 10, "shortest_Å": 2.3, "mean_Å": 2.73}}, "charge_e": -0.43, "volume_Å³": 11.6, "moment_μB": 0.0}, "host_atoms_displaced_over_1_Å_at_the_start": {}, "rise_in_the_cell's_pressure_on_insertion_GPa": 2.4, "estimated_change_at_a_relaxed_volume_eV": {"solution_energy": -0.09, "barrier": -0.06}, "at_the_top": {"neighbours": {"N": {"count": 1, "shortest_Å": 2.28, "mean_Å": 2.28}, "W": {"count": 8, "shortest_Å": 2.35, "mean_Å": 2.73}}, "charge_e": -0.46, "volume_Å³": 13.1, "moment_μB": 0.0}, "moving_most_across_the_top": "the guest", "at_the_end": {"neighbours": {"N": {"count": 1, "shortest_Å": 2.02, "mean_Å": 2.02}, "W": {"count": 8, "shortest_Å": 2.38, "mean_Å": 2.62}}, "charge_e": -0.49, "volume_Å³": 11.7, "moment_μB": 0.0}, "jump_Å": 4.28, "neighbours_left_behind": 10, "other_atoms_that_moved_over_1_Å": ["N 2.1", "W 1.0"], "band": [[0.0, 0.0], [0.3, 0.99], [0.1, 0.28], [1.1, 0.04], [1.6, 0.4], [3.2], [4.3, 0.74]], "other_bands'_tops_eV": ["1.58", "1.58", "2.04", "2.38 (unfinished)"], "moved_with_spin": false, "rise_in_the_cell's_pressure_from_start_to_top_GPa": 0.75}}, {"cell": 2, "solution_energy_eV": {"r²SCAN": 1.38, "PBEsol": 1.17, "RPBE": 1.29}, "barrier_eV": {"r²SCAN": 2.25, "PBEsol": 2.38, "RPBE": 2.09}, "top_over_the_element_eV": {"r²SCAN": 3.63, "PBEsol": 3.55, "RPBE": 3.39}, "end_over_start_eV": {"r²SCAN": 2.07, "PBEsol": 2.17, "RPBE": 1.95}, "log10_of_the_hop's_rate_per_s": {"100 °C": {"r²SCAN": -17.5, "PBEsol": -19.3, "RPBE": -15.4, "spread": 3.9}, "400 °C": {"r²SCAN": -3.7, "PBEsol": -4.7, "RPBE": -2.5, "spread": 2.2}}, "in_r²SCAN": {"start's_distance_from_the_void_Å": 0.3, "at_the_start": {"neighbours": {"N": {"count": 1, "shortest_Å": 2.11, "mean_Å": 2.11}, "W": {"count": 9, "shortest_Å": 2.41, "mean_Å": 2.7}}, "charge_e": -0.34, "volume_Å³": 11.5, "moment_μB": 0.0}, "host_atoms_displaced_over_1_Å_at_the_start": {"N": 2}, "rise_in_the_cell's_pressure_on_insertion_GPa": 2.47, "estimated_change_at_a_relaxed_volume_eV": {"solution_energy": -0.1, "barrier": -0.2}, "at_the_top": {"neighbours": {"N": {"count": 1, "shortest_Å": 1.93, "mean_Å": 1.93}, "W": {"count": 9, "shortest_Å": 2.24, "mean_Å": 2.81}}, "charge_e": -0.24, "volume_Å³": 12.5, "moment_μB": 0.0}, "moving_most_across_the_top": "the guest", "at_the_end": {"neighbours": {"N": {"count": 1, "shortest_Å": 2.48, "mean_Å": 2.48}, "W": {"count": 8, "shortest_Å": 2.3, "mean_Å": 2.57}}, "charge_e": -0.6, "volume_Å³": 12.3, "moment_μB": 0.0}, "jump_Å": 2.61, "neighbours_left_behind": 7, "other_atoms_that_moved_over_1_Å": ["W 1.1"], "band": [[0.0, 0.0], [0.1, 0.24], [0.1, 0.3], [0.4, 0.56], [0.9, 1.29], [1.6, 2.32], [2.2, 2.11], [2.6, 2.03]], "other_bands'_tops_eV": ["2.32", "2.74 (unfinished)", "3.07 (unfinished)", "3.19 (unfinished)", "3.44 (unfinished)"], "moved_with_spin": false, "rise_in_the_cell's_pressure_from_start_to_top_GPa": 1.9}}, {"cell": 3, "solution_energy_eV": {"r²SCAN": 0.61, "PBEsol": 0.34, "RPBE": 0.69}, "end_over_start_eV": {"PBEsol": 0.92, "RPBE": 0.71}, "log10_of_the_hop's_rate_per_s": {"100 °C": {"r²SCAN": -3.0, "PBEsol": -3.7, "RPBE": -1.3, "spread": 2.4}, "400 °C": {"r²SCAN": 4.3, "PBEsol": 3.9, "RPBE": 5.3, "spread": 1.4}}, "host_settled_in_another_run_by_eV": {"r²SCAN": 0.94}, "in_r²SCAN": {"start's_distance_from_the_void_Å": 1.8, "at_the_start": {"neighbours": {"N": {"count": 2, "shortest_Å": 2.19, "mean_Å": 2.24}, "W": {"count": 8, "shortest_Å": 2.49, "mean_Å": 2.72}}, "charge_e": -0.1, "volume_Å³": 12.4, "moment_μB": 0.0}, "host_atoms_displaced_over_1_Å_at_the_start": {"N": 2, "W": 2}, "rise_in_the_cell's_pressure_on_insertion_GPa": 1.17, "estimated_change_at_a_relaxed_volume_eV": {"solution_energy": -0.03, "barrier": -0.03}, "at_the_top": {"neighbours": {"N": {"count": 1, "shortest_Å": 1.93, "mean_Å": 1.93}, "W": {"count": 7, "shortest_Å": 2.4, "mean_Å": 2.77}}, "charge_e": -0.07, "volume_Å³": 13.3, "moment_μB": 0.0}, "moving_most_across_the_top": "the guest", "at_the_end": {"neighbours": {"N": {"count": 1, "shortest_Å": 2.12, "mean_Å": 2.12}, "W": {"count": 6, "shortest_Å": 2.45, "mean_Å": 2.56}}, "charge_e": -0.33, "volume_Å³": 13.7, "moment_μB": 0.0}, "jump_Å": 2.22, "neighbours_left_behind": 8, "other_atoms_that_moved_over_1_Å": ["W 1.4"], "band": [[0.0, 0.0], [0.5, 0.29], [1.3, 0.4], [1.9, 0.06], [1.9, 0.03], [1.9, 0.28], [1.8, 0.9], [1.9, 1.27], [2.2, 1.08], [2.2, 0.99], [2.2, 0.9]], "other_bands'_tops_eV": ["1.34", "1.36", "1.36", "1.36 (unfinished)", "1.50 (unfinished)", "1.54 (unfinished)"], "moved_with_spin": false, "rise_in_the_cell's_pressure_from_start_to_top_GPa": 0.64}}, {"cell": 3, "barrier_eV": {"PBEsol": 2.72, "RPBE": 2.63}, "end_over_start_eV": {"PBEsol": 2.65, "RPBE": 2.49}, "log10_of_the_hop's_rate_per_s": {"100 °C": {"r²SCAN": -24.6, "PBEsol": -23.9, "RPBE": -22.7, "spread": 1.9}, "400 °C": {"r²SCAN": -7.6, "PBEsol": -7.2, "RPBE": -6.6, "spread": 1.0}}, "in_r²SCAN": {"start's_distance_from_the_void_Å": 0.6, "at_the_start": {"neighbours": {"W": {"count": 12, "shortest_Å": 2.46, "mean_Å": 2.84}}, "charge_e": -0.35, "volume_Å³": 12.3, "moment_μB": 0.0}, "host_atoms_displaced_over_1_Å_at_the_start": {"N": 2}, "rise_in_the_cell's_pressure_on_insertion_GPa": 1.72, "estimated_change_at_a_relaxed_volume_eV": {"solution_energy": -0.04, "barrier": -0.06}, "at_the_top": {"neighbours": {"W": {"count": 9, "shortest_Å": 2.34, "mean_Å": 2.71}}, "charge_e": -0.6, "volume_Å³": 13.6, "moment_μB": 0.0}, "moving_most_across_the_top": "the guest", "at_the_end": {"neighbours": {"W": {"count": 9, "shortest_Å": 2.35, "mean_Å": 2.67}}, "charge_e": -0.7, "volume_Å³": 13.2, "moment_μB": 0.0}, "jump_Å": 3.04, "neighbours_left_behind": 8, "other_atoms_that_moved_over_1_Å": ["W 1.1", "N 1.0"], "band": [[0.0, 0.0], [0.2, 0.57], [0.7, 1.2], [1.5, 2.6], [2.1, 2.64], [2.1, 2.76], [2.4, 2.89], [2.7, 2.76], [3.0, 2.63]], "other_bands'_tops_eV": ["2.92", "3.93 (unfinished)", "3.93 (unfinished)", "3.97 (unfinished)"], "moved_with_spin": false, "rise_in_the_cell's_pressure_from_start_to_top_GPa": 0.99}}], "run_times": ["a search for paths on the learned potential PET-MAD-S 1.6 (101 atoms): 4,384 s on 16 vCPUs (AMD EPYC).", "r²SCAN relaxations and elastic bands in our DFT code, for a guest in a void, 14 runs (101 atoms): 30 to 103 s each on one H200.", "searches for saddles and their ends with the learned potential PET-MAD, and not DFT, 7 runs (101 atoms): 1,789 to 3,129 s each on 16 vCPUs (AMD EPYC, Intel Xeon).", "searches for lower electronic states, and single points in r²SCAN, PBEsol and RPBE, in our DFT code, 10 runs (100 to 101 atoms): 28 to 90 s each on one H200.", "a search for paths on the learned potential PET-MAD-S 1.6 (101 atoms): 808 s on 4 vCPUs (Intel Xeon).", "r²SCAN relaxation of an element's crystal in our DFT code (1 atoms): 9 s on 8 vCPUs (AMD EPYC).", "PBEsol relaxation of an element's crystal in our DFT code (1 atoms): 7 s on 8 vCPUs (AMD EPYC).", "RPBE relaxation of an element's crystal in our DFT code (1 atoms): 8 s on 8 vCPUs (AMD EPYC)."]}